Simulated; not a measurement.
{"formula": "V6CoSn", "space_group": "Pm-3", "property": "Bader charges", "method": {"name": "r²SCAN, with Bader's analysis of the density", "program": "our DFT code", "known_error": "In our tests on over 100 crystals, our DFT code's and VASP's mean charges of an element differed by 0.01 e in the median, and by about 0.3 e at most, in perchlorates, where our DFT code's match a calculation with all the electrons."}, "notes": ["A Bader charge is not an oxidation state: in a salt it's usually smaller, and in an alloy it also counts how the atoms share the space.", "Our own script averages the atoms' charges, and gives any maximum of the density on a bond between two like atoms of a non-metal or metalloid to those atoms.", "Electrons between the atoms, as in an electride, count as an atom's unless the density has a maximum there.", "The values leave out spin–orbit coupling.", "The remaining notes are on the crystal's structure and ground state.", "r²SCAN puts the magnetic metals Cr, Fe and Co too low in energy beside many of their compounds, so one that has been made can seem unstable, most of all where that element is among its competing phases.", "r²SCAN can give a metal moments that are too large, or that the real one lacks, and can choose the wrong order."], "caution": "The crystal's structure or ground state is in some doubt; see the notes after the results.", "structure": {"cell": {"a": 4.796}, "sites": [["V", "6f", 0.2343, 0, 0.5], ["Co", "1a", 0, 0, 0], ["Sn", "1b", 0.5, 0.5, 0.5]], "relaxed_in": "r²SCAN", "starting_structure": "a calculated one from the Open Quantum Materials Database"}, "values": {"mean_charges_e": {"V": 0.43, "Co": -1.32, "Sn": -1.28}, "mean_basin_volumes_Å3": {"V": 12.1, "Co": 16.5, "Sn": 21.1}}, "ground_state": {"method": "r²SCAN", "program": "our DFT code", "energy_above_hull_meV_per_atom": 110, "magnetic_order": "antiferromagnetic"}, "notes_on_the_results": {"notes": ["The remaining notes are on the crystal's structure and ground state.", "In its magnetic order, a distortion strains the crystal by up to 0.5% and shifts atoms by up to 0.01 Å, which is averaged out in the structure that is given."]}, "run_times": {"this_property": ["Our DFT code, r²SCAN single point with Bader charges (16 atoms, 432 k-points, spin-polarised): 74 s on 16 vCPUs (AMD EPYC)."]}}